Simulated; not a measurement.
{"formula": "Ca2Mg2As2O", "space_group": "I4/mmm", "property": "lattice thermal conductivity", "of": {"temperature_K": 300}, "method": {"name": "the phonons' Boltzmann equation with three-phonon, four-phonon and isotope scattering, and wave-like tunnelling between branches, on forces from r²SCAN", "program": "The DFT code, phono3py 4.13 and FourPhonon 1.3, with our own scripts for the force constants", "known_error": "In our test of r²SCAN near 300 K on 44 crystals that are bonded in three dimensions, it lay typically 13% above single crystals' measured values and 50% above polycrystals', and one in ten was off by a factor of 2."}, "notes": ["The crystal is taken as perfectly ordered, and any mixing of its elements on one kind of site, as in a solid solution, would usually lower the conductivity, and greatly if their masses differ widely.", "The conductivity is a mean over directions, for the perfect lattice as it is at 0 K, whether or not that survives to this temperature.", "The force constants were fitted to the forces in 98 randomly displaced supercells, with Born charges found by perturbation theory with r²SCAN.", "The strongest bonds set the cubic forces' share, which says little of a loosely held atom.", "The carriers' medians are weighted by the heat that each mode carries, and that of the free path needn't be the product of the other two. These medians follow whichever modes still carry the heat, so more scattering can raise them.", "Branches are counted from the lowest at each wavevector.", "The phonons' mesh has 1,350 wavevectors, and a listed mode's share of the heat is that of all its equivalent wavevectors together. The modes nearest Γ also stand for the longer waves that the mesh misses, so their shares, and those of the lowest frequencies, depend on the mesh.", "Tunnelling between branches is in the conductivity, and is left out of the shares of the heat and of the medians.", "Wavevectors q are in the reciprocal axes of the conventional cell.", "The remaining notes are on the crystal's structure and ground state.", "The gap in r²SCAN is typically 20 to 30% too narrow, by our tests."], "values": {"conductivity_W_per_m_K": 7.7, "conductivity_by_axis_W_per_m_K": {"a": 9.2, "b": 9.2, "c": 4.6}, "isotopically_pure_conductivity_W_per_m_K": 7.8, "conductivity_in_100_nm_grains_W_per_m_K": 5.7, "conductivity_by_axis_within_one_100_nm_grain_W_per_m_K": {"a": 6.9, "b": 6.9, "c": 3.1}, "frequency_below_which_heat_is_carried_in_100_nm_grains_cm-1": {"50%": 106, "90%": 202}, "percent_of_heat_by_the_lowest_three_branches_in_100_nm_grains": 62, "lattice_thermal_diffusivity_mm2_per_s": 3.9, "isochoric_heat_capacity_MJ_per_m3_K": 1.97, "heat_carriers": {"median_free_path_nm": 27, "median_speed_km_per_s": 3.2, "median_lifetime_ps": 7.7, "percent_of_heat_capacity_that_carries_half_the_heat": 2.3}, "frequency_below_which_heat_is_carried_cm-1": {"50%": 93, "90%": 189}, "percent_of_heat_by_frequency_cm-1": {"0 to 50": 19, "50 to 100": 34, "100 to 150": 27, "150 to 200": 12, "200 to 250": 3, "250 to 300": 2, "over 300": 3}, "percent_of_heat_by_branch": {"1": 22, "2": 25, "3": 23, "4": 5, "5": 5, "6": 2, "7 to 21": 18}, "modes_that_carry_the_most_heat": [{"branch": 1, "at": "q = (1/15, 0, 0)", "equivalent_wavevectors": 4, "frequency_cm-1": 19, "speed_km_per_s": 3.5, "lifetime_ps": 110, "percent_of_heat": 2.5}, {"branch": 3, "at": "q = (2/15, 1/15, 1/3)", "equivalent_wavevectors": 16, "frequency_cm-1": 83, "speed_km_per_s": 5.5, "lifetime_ps": 11, "percent_of_heat": 2.0}, {"branch": 3, "at": "q = (1/15, 0, 1/3)", "equivalent_wavevectors": 8, "frequency_cm-1": 53, "speed_km_per_s": 5.5, "lifetime_ps": 15, "percent_of_heat": 2.0}, {"branch": 3, "at": "q = (1/15, 1/15, 1/3)", "equivalent_wavevectors": 8, "frequency_cm-1": 62, "speed_km_per_s": 5.6, "lifetime_ps": 17, "percent_of_heat": 1.9}, {"branch": 2, "at": "q = (1/15, 0, 1/3)", "equivalent_wavevectors": 8, "frequency_cm-1": 35, "speed_km_per_s": 3.9, "lifetime_ps": 28, "percent_of_heat": 1.9}, {"branch": 3, "at": "q = (1/15, 0, 0)", "equivalent_wavevectors": 4, "frequency_cm-1": 32, "speed_km_per_s": 6.1, "lifetime_ps": 24, "percent_of_heat": 1.7}, {"branch": 3, "at": "q = (1/5, 1/15, 1/3)", "equivalent_wavevectors": 16, "frequency_cm-1": 106, "speed_km_per_s": 5.0, "lifetime_ps": 9.5, "percent_of_heat": 1.3}, {"branch": 2, "at": "q = (1/15, 0, 0)", "equivalent_wavevectors": 4, "frequency_cm-1": 24, "speed_km_per_s": 4.5, "lifetime_ps": 34, "percent_of_heat": 1.3}], "heat_capacity_weighted_anharmonic_linewidth_percent_of_frequency": 1.4, "cubic_forces_at_classical_thermal_displacements_percent_of_harmonic": 15, "four_phonon_percent_of_heat_carrying_phonons_scattering": 10, "tunnelling_percent_of_conductivity": 3}, "structure": {"cell": {"a": 4.208, "c": 14.993}, "sites": [["Ca", "4e", 0, 0, 0.1655], ["Mg", "4c", 0, 0.5, 0], ["As", "4e", 0, 0, 0.3698], ["O", "2a", 0, 0, 0]], "relaxed_in": "r²SCAN", "starting_structure": "a calculated one, made by putting other elements into a structure from the Materials Project or the Crystallography Open Database and relaxing it with the learned potential PET-OMat"}, "ground_state": {"method": "r²SCAN", "program": "dft", "energy_above_hull_meV_per_atom": 12, "magnetic_order": "none"}, "notes_on_the_results": {"notes": ["The conductivity would be 13% higher without four-phonon scattering, and unchanged in the relaxation-time approximation.", "Our own correction for the longest sound waves, which phono3py's mesh samples poorly, gives 8% of the conductivity.", "The grains' walls are taken to scatter every phonon. The conductivity in grains includes 0.26 W/(m K) of tunnelling, which was calculated again with the walls' scattering added to the modes' widths. The values by axis within one grain include tunnelling.", "Tunnelling isn't calculated again for the mean values without four-phonon scattering and with one isotope of each element, but is held at 0.25 W/(m K).", "By the fitted force constants, the lowest optical mode at Γ is 113 cm⁻¹, moving the atoms mostly perpendicular to c, with 80% of its kinetic energy on As and 20% on Ca; and the lowest mode of the waves that double the cell, at the zone-boundary point q = (0, 0, 1), is 61 cm⁻¹, moving the atoms mostly perpendicular to c, with 55% of its kinetic energy on As, 22% on Mg and 18% on Ca. A mode can be low because its atoms are heavy, so these shares needn't show which atom is held most loosely.", "A separate calculation of its harmonic spectrum, by frozen waves, found no imaginary mode at its own wavevectors."]}, "run_times": {"this_property": ["Drawing of randomly displaced supercells: 1 s on 4 vCPUs (Intel Xeon).", "r²SCAN single point, 98 runs: from 11 s (21 atoms, 12 k-points) to 32 s (35 atoms, 12 k-points) on 4 vCPUs (AMD EPYC), summing to 34 min.", "r²SCAN single point, 4 runs: from 10 s (21 atoms, 36 k-points) to 20 s (35 atoms, 3×3×3 k-mesh) on 16 vCPUs (AMD EPYC), summing to 60 s.", "r²SCAN DFPT permittivity and Born charges with their ground state (7 atoms, 243 k-points, 576-point k-mesh for the density and further k-points of its own for the field's response): 32 s on 16 vCPUs (AMD EPYC).", "phono3py and FourPhonon, phonon Boltzmann transport with three-phonon scattering and randomly sampled four-phonon processes, after a fit of force constants to given forces (7 atoms, 1,350 three-phonon q-points): 3.5 min on 16 vCPUs (AMD EPYC).", "Together these used 3.6 vCPU-hours."]}}